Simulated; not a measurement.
{"series": "The ions of TaCl₅₋ₙ(NMe2)ₙ, in the gas", "what_changes": "the number of Cl ligands that NMe2 replaces, n", "about": "These values are gathered from the members' own records, and the series may have further members that aren't given here. A pair of members is compared in the methods that have both. The methods disagree on it if two put it in opposite orders, each by more than any stated margin, and it's otherwise too close to tell if one is within that margin. Signs are counted likewise. A percentage is null where the mean size is within the margin. Agreement between methods doesn't show that they're right.", "quantities": [{"quantity": "the vertical ionisation energy, in eV", "methods_and_checks": ["Single points in PySCF, in a triple-zeta basis with diffuse functions (quadruple zeta for CCSD(T)), on ωB97X-D3(BJ) structures, with a shared spin–orbit shift and, unless the value is vertical, zero-point energy. A member may never have been made. The check that follows covers only the members that are marked as within it. On 24 measured vertical ionisation energies of transition metals' compounds (d⁰ and d¹⁰ halides and oxides, metallocenes and two carbonyls), ωB97M-V is off by a mean of 0.22 eV (2.3%), which passes the limit of 5% that was set beforehand, as do its trends."], "members": [{"member": "TaCl5", "ωB97M-V": 11.37, "PBE0-D3(BJ)": 10.91, "r²SCAN-D4": 10.59, "B2GP-PLYP-D3(BJ)": 11.3, "CCSD(T)": 11.32}, {"member": "TaCl4(NMe2)", "ωB97M-V": 9.75, "PBE0-D3(BJ)": 9.5, "r²SCAN-D4": 9.3, "B2GP-PLYP-D3(BJ)": 9.76}, {"member": "Ta(NMe2)5", "ωB97M-V": 7.14, "PBE0-D3(BJ)": 6.69, "r²SCAN-D4": 6.39, "B2GP-PLYP-D3(BJ)": 7.03}], "agreement": {"margin": 0.05, "all methods": {"on_each_member's_sign": {"agree": 3, "disagree": 0}, "on_each_pair's_order": {"agree": 3, "disagree": 0}}, "PBE0-D3(BJ) against ωB97M-V": {"on_each_member's_sign": {"agree": 3, "disagree": 0}, "on_each_pair's_order": {"agree": 3, "disagree": 0}, "mean_difference": -0.387, "mean_absolute_difference_as_percent_of_the_mean_size": 4.1, "mean_absolute_difference_in_changes_between_members_as_percent_of_their_mean_size": 5.0}, "r²SCAN-D4 against ωB97M-V": {"on_each_member's_sign": {"agree": 3, "disagree": 0}, "on_each_pair's_order": {"agree": 3, "disagree": 0}, "mean_difference": -0.66, "mean_absolute_difference_as_percent_of_the_mean_size": 7.0, "mean_absolute_difference_in_changes_between_members_as_percent_of_their_mean_size": 7.8}, "B2GP-PLYP-D3(BJ) against ωB97M-V": {"on_each_member's_sign": {"agree": 3, "disagree": 0}, "on_each_pair's_order": {"agree": 3, "disagree": 0}, "mean_difference": -0.0567, "mean_absolute_difference_as_percent_of_the_mean_size": 0.7, "mean_absolute_difference_in_changes_between_members_as_percent_of_their_mean_size": 2.8}}}, {"quantity": "the adiabatic ionisation energy, in eV", "methods_and_checks": ["Single points in PySCF, in a triple-zeta basis with diffuse functions (quadruple zeta for CCSD(T)), on ωB97X-D3(BJ) structures, with a shared spin–orbit shift and, unless the value is vertical, zero-point energy. A member may never have been made. Each ion has the lowest form that any start reached. Other isomers weren't searched for, and may lie lower. The check that follows covers only the members that are marked as within it. On 23 measured adiabatic ionisation energies of transition metals' compounds (small oxides, carbonyls, Cp compounds and three monofluorides), ωB97M-V is off by a mean of 0.22 eV (2.9%), which passes the limit of 5% that was set beforehand, as do its trends."], "members": [{"member": "TaCl5", "ωB97M-V": 10.29, "PBE0-D3(BJ)": 10.12, "r²SCAN-D4": 10.08, "B2GP-PLYP-D3(BJ)": 10.24, "CCSD(T)": 10.32}, {"member": "TaCl4(NMe2)", "ωB97M-V": 8.55, "PBE0-D3(BJ)": 8.37, "r²SCAN-D4": 8.25, "B2GP-PLYP-D3(BJ)": 8.55}, {"member": "Ta(NMe2)5", "ωB97M-V": 6.26, "PBE0-D3(BJ)": 6.03, "r²SCAN-D4": 5.96, "B2GP-PLYP-D3(BJ)": 6.17}], "agreement": {"margin": 0.05, "all methods": {"on_each_member's_sign": {"agree": 3, "disagree": 0}, "on_each_pair's_order": {"agree": 3, "disagree": 0}}, "PBE0-D3(BJ) against ωB97M-V": {"on_each_member's_sign": {"agree": 3, "disagree": 0}, "on_each_pair's_order": {"agree": 3, "disagree": 0}, "mean_difference": -0.193, "mean_absolute_difference_as_percent_of_the_mean_size": 2.3, "mean_absolute_difference_in_changes_between_members_as_percent_of_their_mean_size": 1.5}, "r²SCAN-D4 against ωB97M-V": {"on_each_member's_sign": {"agree": 3, "disagree": 0}, "on_each_pair's_order": {"agree": 3, "disagree": 0}, "mean_difference": -0.27, "mean_absolute_difference_as_percent_of_the_mean_size": 3.2, "mean_absolute_difference_in_changes_between_members_as_percent_of_their_mean_size": 2.2}, "B2GP-PLYP-D3(BJ) against ωB97M-V": {"on_each_member's_sign": {"agree": 3, "disagree": 0}, "on_each_pair's_order": {"agree": 3, "disagree": 0}, "mean_difference": -0.0467, "mean_absolute_difference_as_percent_of_the_mean_size": 0.6, "mean_absolute_difference_in_changes_between_members_as_percent_of_their_mean_size": 2.2}}}, {"quantity": "the adiabatic electron affinity, in eV", "methods_and_checks": ["Single points in PySCF, in a triple-zeta basis with diffuse functions (quadruple zeta for CCSD(T)), on ωB97X-D3(BJ) structures, with a shared spin–orbit shift and, unless the value is vertical, zero-point energy. A member may never have been made. Each ion has the lowest form that any start reached. Other isomers weren't searched for, and may lie lower. The check that follows covers only the members that are marked as within it. On 36 measured adiabatic electron affinities of transition metals' compounds (mostly oxides and carbonyls, with only two halides), ωB97M-V is off by a mean of 0.20 eV (9.8%), which passes the limit of 12% that was set beforehand, as do its trends."], "members": [{"member": "TaCl5", "ωB97M-V": 2.74, "PBE0-D3(BJ)": 2.5, "r²SCAN-D4": 2.35, "B2GP-PLYP-D3(BJ)": 2.47, "CCSD(T)": 2.59}, {"member": "TaCl4(NMe2)", "ωB97M-V": 2.13, "PBE0-D3(BJ)": 1.93, "r²SCAN-D4": 1.8, "B2GP-PLYP-D3(BJ)": 1.87}, {"member": "Ta(NMe2)5", "note": "In ωB97M-V the anion lies above the neutral and a free electron, so it's at best metastable.", "ωB97M-V": -0.06, "PBE0-D3(BJ)": -0.21, "r²SCAN-D4": -0.26, "B2GP-PLYP-D3(BJ)": -0.37}], "agreement": {"margin": 0.05, "all methods": {"on_each_member's_sign": {"agree": 3, "disagree": 0}, "on_each_pair's_order": {"agree": 3, "disagree": 0}}, "PBE0-D3(BJ) against ωB97M-V": {"on_each_member's_sign": {"agree": 3, "disagree": 0}, "on_each_pair's_order": {"agree": 3, "disagree": 0}, "mean_difference": -0.197, "mean_absolute_difference_as_percent_of_the_mean_size": 12.0, "mean_absolute_difference_in_changes_between_members_as_percent_of_their_mean_size": 3.2}, "r²SCAN-D4 against ωB97M-V": {"on_each_member's_sign": {"agree": 3, "disagree": 0}, "on_each_pair's_order": {"agree": 3, "disagree": 0}, "mean_difference": -0.307, "mean_absolute_difference_as_percent_of_the_mean_size": 18.7, "mean_absolute_difference_in_changes_between_members_as_percent_of_their_mean_size": 6.8}, "B2GP-PLYP-D3(BJ) against ωB97M-V": {"on_each_member's_sign": {"agree": 3, "disagree": 0}, "on_each_pair's_order": {"agree": 3, "disagree": 0}, "mean_difference": -0.28, "mean_absolute_difference_as_percent_of_the_mean_size": 17.0, "mean_absolute_difference_in_changes_between_members_as_percent_of_their_mean_size": 1.8}}}, {"quantity": "the peak of the total cross section for ionisation by electrons, in Å²", "methods_and_checks": ["The binary-encounter-Bethe (BEB) model, on PySCF's Hartree–Fock orbitals with its threshold moved to DFT's ionisation energy, or on G₀W₀'s levels from ωB97X-D3(BJ). Both have core potentials beyond Ne. On 1 measured peak cross section of a transition metal's compound, BEB on Hartree–Fock's levels is off by 0.30 Å² (2.0%), but that is too few to judge."], "members": [{"member": "TaCl5", "BEB on Hartree–Fock's levels": 18.2, "BEB on G₀W₀'s levels": 21.0}, {"member": "TaCl4(NMe2)", "BEB on Hartree–Fock's levels": 22.8, "BEB on G₀W₀'s levels": 26.5}, {"member": "Ta(NMe2)5", "BEB on Hartree–Fock's levels": 43.4, "BEB on G₀W₀'s levels": 51.2}], "agreement": {"BEB on G₀W₀'s levels against BEB on Hartree–Fock's levels": {"on_each_member's_sign": {"agree": 3, "disagree": 0}, "on_each_pair's_order": {"agree": 3, "disagree": 0}, "mean_difference": 4.77, "mean_absolute_difference_as_percent_of_the_mean_size": 16.9, "mean_absolute_difference_in_changes_between_members_as_percent_of_their_mean_size": 19.8}}}, {"quantity": "the mean static electronic polarisability, in Å³", "methods_and_checks": ["ωB97M-V without its VV10 term, in PySCF, with all electrons in x2c-TZVPPall and diffuse functions. The polarisability is the electronic part alone, from the dipole in small static fields. The check that follows covers only the members that are marked as within it. On 16 measured polarisabilities (of hydrides, halides, three metallocenes and OsO4), ωB97M-V is off by a mean of 0.31 Å³ (3.6%), which passes the limit of 6% that was set beforehand, as do its trends."], "members": [{"member": "TaCl5", "ωB97M-V": 17.2}, {"member": "TaCl4(NMe2)", "ωB97M-V": 20.3}, {"member": "Ta(NMe2)5", "ωB97M-V": 33.5}]}]}